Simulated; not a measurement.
{"step": "CHCH(O)CHC* + O* → CCHCH(C)O* + OH*", "face": "Ru(0001)", "about": "Part of a network of reactions for the thermal atomic layer deposition of Ru on itself. The slab was cut from the crystal at rev-vdW-DF2's lattice (a = 2.711, c = 4.276 Å), and is 6.4 Å thick, with its lowest 50% of atoms held. In rev-vdW-DF2's tests of this slab with Cl, CO and an adatom, a finer k-mesh than the energies' moved an energy of adsorption by up to 0.01 eV (0.5%), a wider cell (where the site was the same) by 0.01 eV (0.6%), and more held layers by 0.07 eV (3.3%), where the percentages are of those energies' mean size.", "method": "Plane-wave PAW DFT in our DFT code. rev-vdW-DF2 made the structures and vibrations, from starts that learned potentials proposed, and r²SCAN+rVV10, optB88-vdW and RPBE are single points on those structures. optB88-vdW is close kin to rev-vdW-DF2, so their agreement shows little, and RPBE has no dispersion, so it binds large fragments too weakly. A star marks what is adsorbed. Each fragment is alone in its cell on a clean face, where a film that grows is crowded and rough. Energies are electronic, with no zero-point energy unless they say so. The slab is Ru64, with its lowest 32 atoms held, in a cell of 1.02 nm² by 22.5 Å, with a dipole correction. Its k-mesh is 2×2 shifted for structures and 3×3 shifted for energies, which are extrapolated from a Gaussian smearing of 0.2 eV. Each energy had a search for lower electronic states. rev-vdW-DF2's also tested for a magnet, and the other methods have spin only where it found one. Wavenumbers are with the slab held still, so by the reduced mass the stretch of a bond to one of its atoms is too low, by up to about half where that atom is much the lighter. Reactants and products are each at their lowest found, and apart, from runs that aren't among those timed here. Atoms count as bonded within 1.22 times the sum of their covalent radii plus 0.1 Å, and hollows of different stacking aren't told apart.", "search": "The learned potential PET-MAD began 18 scans and 40 guesses with the bonds half made, and refined the lowest, which it also tried at 24 other places. Another learned potential climbed from 32 copies of the lowest tops. DFT tried 3 of the lowest paths, and a lower one may exist. Moves between sites and conformers are taken to be faster than the step. One calculator jumped between all these structures, which is the likely cause of any warning on its trajectory's energy.", "known_errors": ["Against 15 barriers of small molecules on Ru, Rh, Ir and NiAl, derived from measurements (three are those of functionals that match molecular beams, one of them RPBE), the mean absolute error was 0.41 eV (46% of the mean size) in rev-vdW-DF2, 0.50 (55%) in r²SCAN+rVV10, 0.35 (39%) in optB88-vdW and 0.16 (18%) in RPBE. On average rev-vdW-DF2 put the 7 from the gas 0.56 eV (77%) too low, the 5 splittings on the surface 0.29 eV (31%) too low and the 3 recombinations 0.28 eV (22%) too high. In rev-vdW-DF2, 29 differences between them of over 0.2 eV (0.87 on average) were 58% off, and 86% had the right sign. So rev-vdW-DF2 missed our pass mark (0.2 eV and 25%, with differences under 50% off and 85% right in sign). RPBE met it. Trends between faces are barely tested. No measured case had a halogen, a precursor or a large ligand, or was on Mo or a silicide.", "A random 162 steps were searched again on PET-MAD alone, about three times as hard and from another seed. In rev-vdW-DF2 its top was over 0.1 eV lower (about 14% of a typical barrier) in 24, and that much higher in 11. Only 10 of the lower ones were converged saddles that lead to the products, and those were at most 0.5 eV lower.", "As a test of the program alone, VASP made r²SCAN+rVV10 single points on the same structures for 1099 steps of smaller fragments without spin. Its barriers differed from our DFT code's by a mean 0.004 eV (0.6% of their mean size), and by at most 0.03."], "outcome": "The top is a saddle that was converged on DFT's forces, with a negative curvature along its mode. DFT relaxations from its two sides gave the structures before and after it. Those could stop at 0.05 eV/Å, so either may be a shelf and no true minimum.", "top_above_the_reactants_eV": {"rev-vdW-DF2": 1.58, "r²SCAN+rVV10": 1.72, "optB88-vdW": 1.65, "RPBE": 1.53, "range": "0.19 eV, 12% of their mean size (0.14 eV without RPBE)"}, "reaction_energy_eV": {"rev-vdW-DF2": 0.46, "r²SCAN+rVV10": 0.45, "optB88-vdW": 0.48, "RPBE": 0.46, "range": "0.03 eV, 6% of their mean size (0.03 eV without RPBE)", "signs": "agree"}, "rates": {"about": "By transition-state theory, at kT/h over the highest in free energy of the top and the two sides, with no tunnelling, diffusion or count of equivalent paths. Where two fragments meet, a constant is per site, and is to be multiplied by both coverages. The adsorbate's atoms vibrate harmonically on a rigid slab, with imaginary modes and those under 50 cm⁻¹ raised to that, which understates the entropy of what is loosely bound.", "°C": [200, 300, 400], "forward": {"rev-vdW-DF2_zero_point_change_to_the_top_eV": -0.15, "rev-vdW-DF2_prefactor_over_the_top_at_300_°C_per_s": "1.6e+13", "log10_rate_constant_per_s": {"rev-vdW-DF2": [-2.2, 0.6, 2.5], "r²SCAN+rVV10": [-3.6, -0.6, 1.5], "optB88-vdW": [-2.9, 0.0, 2.0], "RPBE": [-1.7, 1.0, 2.9], "range": [1.9, 1.6, 1.4], "range_without_RPBE": [1.4, 1.2, 1.0]}}, "backward": {"rev-vdW-DF2_zero_point_change_to_the_top_eV": -0.15, "rev-vdW-DF2_prefactor_over_the_top_at_300_°C_per_s": "6.0e+12", "log10_rate_constant_per_s": {"rev-vdW-DF2": [2.4, 4.2, 5.5], "r²SCAN+rVV10": [0.9, 3.0, 4.5], "optB88-vdW": [2.0, 3.9, 5.2], "RPBE": [3.0, 4.7, 5.9], "range": [2.1, 1.7, 1.4], "range_without_RPBE": [1.5, 1.2, 1.0]}}}, "in_rev-vdW-DF2": {"apart": {"CHCH(O)CHC*": "C to 3 Ru (×2); C to 1 Ru; O to 2 Ru", "O*": "O to 3 Ru", "CCHCH(C)O*": "C to 3 Ru (×2); C to 1 Ru; O to 2 Ru", "OH*": "O to 3 Ru"}, "along_the_path": {"before": {"eV_against_the_top_on_the_structures_mesh": -1.45, "parting_C6–H7_Å": 1.11, "forming_H7–O9_Å": 2.61, "bonded": "C to 3 Ru (×2); C to 1 Ru; O to 2 Ru; O to 3 Ru"}, "top": {"eV_against_the_top_on_the_structures_mesh": 0.0, "parting_C6–H7_Å": 1.51, "forming_H7–O9_Å": 1.29, "bonded": "C to 3 Ru (×2); C to 1 Ru; H to 1 Ru; O to 1 Ru; O to 3 Ru"}, "after": {"eV_against_the_top_on_the_structures_mesh": -0.9, "parting_C6–H7_Å": 3.28, "forming_H7–O9_Å": 0.98, "bonded": "C to 3 Ru (×2); C to 1 Ru; O to 1 Ru; O to 3 Ru"}}, "at_the_top": {"bonds_to_the_slab_Å": {"C1–Ru(s)": [2.0, 2.02, 2.1], "C2–Ru(s)": [2.31], "C6–Ru(s)": [1.99, 2.12, 2.13], "H7–Ru(s)": [1.94], "O8–Ru(s)": [2.03], "O9–Ru(s)": [2.06, 2.14, 2.19]}, "own_bonds_Å": {"C1–C2": 1.41, "C2–H3": 1.09, "C2–C4": 1.54, "C4–H5": 1.11, "C4–C6": 1.56, "C4–O8": 1.43}, "bader_charge_e": -1.98, "bader_charges_e": {"C1": -0.47, "C2": -0.09, "H3": 0.07, "C4": 0.51, "H5": 0.04, "C6": -0.59, "H7": 0.39, "O8": -0.91, "O9": -0.92}, "work_function_eV": {"clean": 5.3, "with_it": 5.03}, "d_band_centre_of_the_bonded_atoms_when_clean_eV": -1.46, "largest_move_of_a_slab_atom_Å": 0.13, "wavenumbers_cm-1": "1647i 154 217 260 280 311 393 406 438 450 476 500 576 591 685 779 788 859 879 952 1127 1160 1211 1327 1383 2893 3048", "structure_Å": "C1 0.00 0.00 1.33; C2 -0.63 -0.89 2.21; H3 -1.37 -0.59 2.96; C4 0.08 -2.24 2.41; H5 0.38 -2.41 3.46; C6 1.24 -2.25 1.37; H7 2.70 -2.30 1.78; O8 -0.76 -3.32 1.98; O9 3.94 -2.26 1.46; Ru(s) 1.36 -0.76 0.04; Ru(s) -0.04 1.59 0.11; Ru(s) -1.43 -0.84 0.04; Ru(s) 2.63 -3.22 0.07; Ru(s) -0.10 -3.25 0.07; Ru(s) 4.04 -0.76 0.05; Ru(s) 5.35 -3.17 0.06"}}, "run_times": ["a search for a fragment's poses with the learned potential PET-MAD (72 atoms): 387 s on 16 vCPUs (AMD EPYC).", "a search for a step's saddles with the learned potential PET-MAD (73 atoms): 981 s on 16 vCPUs (AMD EPYC).", "rev-vdW-DF2 search for a saddle and its ends in our DFT code, with the learned potential PET-MAD choosing the steps, 2 runs (73 atoms): 422 to 615 s each on 16 vCPUs (AMD EPYC).", "rev-vdW-DF2 relaxation of a slab in our DFT code (64 atoms): 29 s on 16 vCPUs (AMD EPYC).", "rev-vdW-DF2 single point on a slab in our DFT code, with a search for lower electronic states, 3 runs (64 to 73 atoms): 16 to 380 s each on 16 vCPUs (AMD EPYC).", "r²SCAN+rVV10 single point on a slab in our DFT code, with a search for lower electronic states, 2 runs (64 to 73 atoms): 130 to 234 s each on 16 vCPUs (AMD EPYC).", "optB88-vdW single point on a slab in our DFT code, with a search for lower electronic states, 2 runs (64 to 73 atoms): 32 to 71 s each on 16 vCPUs (AMD EPYC).", "RPBE single point on a slab in our DFT code, with a search for lower electronic states, 2 runs (64 to 73 atoms): 24 to 50 s each on 16 vCPUs (AMD EPYC).", "searches for saddles and their ends with a learned potential, and not DFT (73 atoms): 15 s on one shared H100.", "rev-vdW-DF2 force constants of an adsorbate by finite differences in our DFT code, 2 runs (73 atoms): 339 to 562 s each on 16 vCPUs (AMD EPYC)."]}